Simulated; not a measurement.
{"formula": "Y8RuAu2", "space_group": "C2/m", "property": "electric field gradients and quadrupole couplings", "method": {"name": "r²SCAN", "program": "dft", "known_error": "These runs use the DFT code's usual PAW data, as the ground state did."}, "notes": ["The gradients are for atoms at rest. Vzz is the tensor's principal value of largest size. A coupling is the size of eQVzz/h, for the isotope's tabulated quadrupole moment Q (Stone, IAEA, INDC(NDS)-0833, 2021). A site's number counts its element's sites in the structure's order.", "Spin–orbit coupling is left out, which can move the gradients at and beside Au. In our tests it moved some heavy elements' by next to nothing, and Bi's in Bi₂Se₃ by over half.", "The gradients are those of the magnetic state, whose order, uneven filling of the orbitals or slight distortion can give a site a gradient or an asymmetry that the structure's symmetry forbids. Where it makes a site's atoms differ, the largest is given. An NQR line leaves out the hyperfine field of that order, which would split it."], "caution": "Some of these results are doubtful; see the notes after them.", "values": {"sites": {"Y1": {"Vzz_1e21_V_per_m2": -5.06, "asymmetry": 0.67}, "Y2": {"Vzz_1e21_V_per_m2": -4.62, "asymmetry": 0.03}, "Y3": {"Vzz_1e21_V_per_m2": -1.86, "asymmetry": 0.19}, "Y4": {"Vzz_1e21_V_per_m2": 4.11, "asymmetry": 0.49}, "Ru": {"Vzz_1e21_V_per_m2": -5.15, "asymmetry": 0.25, "isotope": "101Ru", "quadrupole_coupling_size_MHz": 57.3, "highest_NQR_line_MHz": 17.0}, "Au": {"Vzz_1e21_V_per_m2": -20.5, "asymmetry": 0.47, "Vzz_axis": "along b", "isotope": "197Au", "quadrupole_coupling_size_MHz": 272, "highest_NQR_line_MHz": 141}}}, "structure": {"cell": {"a": 17.429, "b": 5.161, "c": 6.818, "beta": 107.22}, "sites": [["Y", "4i", 0.0902, 0, 0.4341], ["Y", "4i", 0.1616, 0, 0.9656], ["Y", "4i", 0.3004, 0, 0.6909], ["Y", "4i", 0.4697, 0, 0.2054], ["Ru", "2a", 0, 0, 0], ["Au", "4i", 0.3139, 0, 0.2842]], "relaxed_in": "r²SCAN", "starting_structure": "a calculated one from the Alexandria database"}, "ground_state": {"method": "r²SCAN", "program": "dft", "energy_above_hull_meV_per_atom": 43, "magnetic_order": "ferromagnetic", "kind_of_order_is_decided_in_this_method": false}, "notes_on_the_results": {"notes": ["By Löwdin's projections in the DFT code, Au's d orbitals hold 9.51 electrons, and dxy + dx²−y² − (dxz + dyz)/2 − dz² is +0.01, with z along the axis of Vzz. These counts move charge from anions to cations, so they compare only between sites with like neighbours, and to about 0.03 electron. A positive imbalance makes Vzz more positive, but uneven p orbitals, which aren't counted, often outweigh it.", "The gradient at Au is less sure than the known error says. Those of linear gold(I) were 11 to 38% too small, and those of square-planar gold(III) up to 1.9 mm/s off, most of all where the measured one is near zero.", "At Y1, Y2, Y3, Y4 and Ru, a coarser mesh of k-points may change the gradient by up to a quarter, or by 0.04 × 10²¹ V/m² where it is small.", "The remaining notes are on the crystal's structure and ground state.", "The magnetic order is undecided, since a rougher run with opposed spins, which are slight within the atomic spheres, ended near or below parallel spins and wasn't followed up. DFT often gives a metal weak moments that the real one lacks, so this one's may not be real."]}, "run_times": {"this_property": ["r²SCAN single point with electric field gradients (11 atoms, 800 k-points, spin-polarised): 3.7 min on 16 vCPUs (Intel Xeon).", "r²SCAN single point with electric field gradients on a coarser k-mesh as a check (11 atoms, 320 k-points, spin-polarised): 2.2 min on 16 vCPUs (Intel Xeon).", "r²SCAN single point (11 atoms, 320 k-points, spin-polarised): 33 s on 16 vCPUs (AMD EPYC).", "Together these used 1.7 vCPU-hours."]}}